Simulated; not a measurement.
{"formula": "Pd3Bi2As", "space_group": "Cmc2_1", "property": "orbital make-up of the electronic states", "method": {"name": "r²SCAN, with Löwdin's projections of the states", "program": "our DFT code", "known_error": "In our tests on 61 crystals, our DFT code and VASP agreed within 0.05 eV on a centre and 1 point on a share nine times in ten, but another choice of orbitals often changes a share by 10 to 60% of itself, and typically moves a centre by 0.1 eV, or by 0.3 for an early metal's d and 0.7 for a metal's p."}, "notes": ["Our DFT code projects the states on free atoms' orbitals, made orthogonal by Löwdin's method, and our own script averages over energy, so counts and shares are approximate.", "A shell's centre is the mean energy of the middle 80% of its filled states, over all its element's atoms, and its marks are the means around their 10% and 90% points. Its count includes its share of the bonds, so a formally empty shell has one too.", "Energies are from the Fermi level, and states are counted down to −12 eV, or −17 for Bi 6s, Bi 6p, As 4s and As 4p. A shell may have gaps between its marks, so its centre is a mean and needn't be a level. Weight in a distant band can pull a mark far out, and the centre too.", "Densities of states are of both spins, and are converged to about 5%, except beside narrow peaks and in dips. Those at the Fermi level are averaged over about 0.1 eV, so beside a steep edge they take in its tail.", "The rest of the states lies in shells that aren't named, such as most elements' outer s, or in no orbital, as between the atoms. Most metals' empty p shells aren't projected on, so their neighbours' counts and shares take in part of that weight.", "These states are calculated without spin–orbit coupling, which would split Bi 6p."], "values": {"filled_shells": {"Pd 4d": {"electrons_per_atom": 9.3, "centre_eV": -3.38, "lower_mark_eV": -5.1, "upper_mark_eV": -1.8}, "Bi 6s": {"electrons_per_atom": 1.8, "centre_eV": -11.08, "lower_mark_eV": -12.5, "upper_mark_eV": -4.7}, "Bi 6p": {"electrons_per_atom": 3.1, "centre_eV": -3.38, "lower_mark_eV": -6.0, "upper_mark_eV": -0.7}, "As 4s": {"electrons_per_atom": 1.7, "centre_eV": -11.59, "lower_mark_eV": -12.8, "upper_mark_eV": -4.4}, "As 4p": {"electrons_per_atom": 3.5, "centre_eV": -4.24, "lower_mark_eV": -6.0, "upper_mark_eV": -0.8}}, "states_at_the_fermi_level_per_eV_per_atom": 0.4, "mean_states_per_eV_per_atom_in_ranges_from_the_fermi_level": {"−1.5 to 0 eV": 0.5, "−0.3 to 0 eV": 0.45, "0 to 0.3 eV": 0.38, "0 to 1.5 eV": 0.43}, "shares_at_the_fermi_level_percent": {"Bi 6p": 39, "Pd 4d": 33, "As 4p": 16, "Bi 6s": 4, "As 4s": 3, "the rest": 6}, "states_at_the_fermi_level_per_eV_per_atom_of_its_element": {"Pd 4d": 0.26, "Bi 6s": 0.05, "Bi 6p": 0.47, "As 4s": 0.067, "As 4p": 0.37}}, "structure": {"cell": {"a": 12.307, "b": 6.839, "c": 5.852}, "sites": [["Pd", "4a", 0, 0.0533, 0], ["Pd", "8b", 0.1247, 0.4564, 0.0148], ["Bi", "8b", 0.1749, 0.1633, 0.7006], ["As", "4a", 0, 0.3039, 0.3149]], "relaxed_in": "r²SCAN", "starting_structure": "a calculated one from the Alexandria database"}, "ground_state": {"method": "r²SCAN", "program": "our DFT code", "energy_above_hull_meV_per_atom": 10, "magnetic_order": "none"}, "notes_on_the_results": {"notes": ["Within 1.5 eV of the Fermi level the density of states, per eV and atom and averaged over about 0.1 eV, is highest (0.73) at −1.20 eV. Within 1.5 eV of the Fermi level it is lowest (0.37) at +0.15 eV."]}, "run_times": {"this_property": ["Our DFT code, r²SCAN single point with density of states (12 atoms, 6×6×6 k-mesh, 11×11×11 k-mesh for the density of states): 76 s on 16 vCPUs (AMD EPYC)."]}}